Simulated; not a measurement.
{"formula": "YCuSe2", "space_group": "C2/m", "property": "self-trapping of a carrier as a small polaron", "of": {"carrier": "hole"}, "method": {"name": "r²SCAN supercell at one k-point, searched from several distortions in PBEsol, with the carrier's self-interaction avoided by taking its energy from an orbital of the distorted, neutral cell and its forces from a run with a twentieth of it", "program": "VASP 6.6.1, with our DFT code for the permittivities", "known_error": "In 34 cases in oxides and halides, of which only three were free holes, it agreed with measurement on whether a carrier traps itself."}, "notes": ["A starting distortion around a single atom was calculated for Cu and Se, and for no other element.", "The remaining notes are on the crystal's structure and ground state.", "r²SCAN puts Cu's and Ag's filled d levels too high, so such a compound's gap is typically 0.6 to 1.1 eV too narrow, and can close."], "structure": {"cell": {"a": 14.556, "b": 4.07, "c": 7.088, "beta": 117.98}, "sites": [["Y", "4i", 0.2496, 0, 0.255], ["Cu", "4i", 0.0642, 0, 0.4056], ["Se", "4i", 0.1267, 0, 0.7954], ["Se", "4i", 0.3805, 0, 0.7058]], "relaxed_in": "r²SCAN", "starting_structure": "a guess, made by putting other elements into another crystal's structure, and relaxing or resizing it with learned potentials"}, "values": {"trapping_energy_eV": 0.0}, "ground_state": {"method": "r²SCAN", "program": "our DFT code", "energy_above_hull_meV_per_atom": 3, "magnetic_order": "none"}, "notes_on_the_results": {"notes": ["The supercell has 48 atoms, and its images lie 9.6 Å apart. In that cell, at one mean-value k-point, away from Γ, VASP relaxed six starting distortions with PBEsol, in which none bound the hole, and then the likeliest of them with r²SCAN. In r²SCAN, at that k-point, the undistorted cell's highest filled orbital is 47% on Se, 47% on Cu and 6% on Y, counting only what lies within spheres about the atoms.", "No self-trapped hole was found. From the likeliest starting structure it spread too far to count as localised in both functionals, even when the forces that it exerts on the atoms were artificially increased. So the trapping energy is given as 0. A large polaron, wider than the cell, isn't ruled out."]}, "run_times": {"this_property": ["Our DFT code, r²SCAN single point (8 atoms, 48 k-points): 8 s on 4 vCPUs (Intel Xeon).", "Our DFT code, r²SCAN DFPT Γ-point phonons, permittivity and Born charges with their ground state (8 atoms, 135 k-points, further k-points of its own for the field's response): 59 s on 16 vCPUs (AMD EPYC)."]}}